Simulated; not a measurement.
{"subject": "A step of wet etching: the In–N bond of In(NH₂)₂(NH₃)–NHIn(NH₂)₂(NH₃), attacked in water by HF with H₃O⁺, with 3 further water molecules", "context": "The cluster is a free molecule that stands for one site of InN, with no lattice to hold it. A metal starts with at most four neighbours here, fewer than it has in many solids, and so may react far more easily than its film. Its levels include its uptake of water, which is taken to be fast, so they aren't like for like with a nonmetal's. It can take up only the case's own few waters, which it shares with any second metal, so it may still have too few. The etchant is met in acidified HF. Clusters and etchants are crossed systematically, so this needn't be a workable etch, and one step's rate isn't a film's etch rate.", "cluster_smiles": "[NH2][In]([NH2])(<-[NH3])[NH:2][In:1]([NH2])([NH2])<-[NH3]", "etchant_smiles": "[FH:3].[OH3+]", "numbered_atoms": "1 is the centre, 2 leaves it, and 3 or an atom like it attacks. Protons on N, O, S and halogens are free to move, so the names are of the starting forms.", "total_charge": 1, "method": {"search": "A learned potential (OrbMol-v2), with a correction for the solvent that we fitted to DFT, searched at random for the complexes, intermediates and saddles, with protons passing directly or by way of the other molecules. It kept only paths on which the named etchant breaks the named bond, though a water may bind the centre too, and which leave the cluster's other bonds whole. So an attack by another of the molecules, on another bond or on a capping group may be faster. It also left out structures with a further bridge to a metal, which can be much lower. Most of that search ran on a quicker network that we taught to copy the potential, which then refined the lowest. A second search tried more of the waters on each metal, and other ways of sharing them and their protons, at the minima and saddles of the likelier paths, and a third did so again at those that then seemed to decide the barrier. DFT converged those that seemed clearly lower, and ωB97M-V chose among them. B3LYP-D4 binds each of a metal's ligands about 10 kJ/mol more weakly than ωB97M-V. That, and its liking for H₃O⁺, were then allowed for in choosing those forms, the paths and the side wells. All structures are closed shells, so no path by way of radicals, or of the solid's own electrons and holes, was searched.", "structures_and_vibrations": "B3LYP-D4 in PySCF, in a C-PCM continuum of water with SMD's radii (but at least 2 Å for metals), then converged the lowest candidates, followed each saddle downhill to both its ends by relaxations in short steps, and gave the vibrations, by differences of its forces. Its basis is def2-SVP on H to F, and def2-TZVP on heavier atoms without the main groups' f functions, with diffuse functions on N, chalcogens and halogens. Every structure, vibration and energy here is from DFT or beyond. ", "energies": "Final energies are single points by PySCF, in the def2-TZVPD basis with density fitting, in SMD's continuum of water at 25 °C, with SMD18's radii for Br and I and at least 2 Å for each metal. Elements past Kr have def2's scalar-relativistic core potentials, and there is no other relativity, no spin–orbit coupling and no counterpoise correction. The second continuum is C-PCM, with 1.2 times the van der Waals radii (1.32 Å for H, and at least 2.4 Å for metals) and no surface tensions. The values in a vacuum are on the same structures. There most ions with two or more negative charges don't bind their last electrons, which only the basis holds in. CCSD(T) is a composite estimate of its basis limit in a vacuum, with ωB97M-V's solvation energy added: Hartree–Fock in quadruple zeta, MP2's correlation extrapolated from triple and quadruple zeta (both by PySCF), and Psi4's DLPNO-CCSD(T) less its local MP2 in triple zeta, with its normal cut-offs, but for a tight one on pairs and looser ones on triples. The bases are jun-cc-pV(n+d)Z for H, B to F and Al to Cl, cc-pwCVnZ for the d block, and aug-cc-pwCVnZ less its highest diffuse shell for the heavier p block, with core potentials from Cu on. The d block's outer cores and the heavier p block's d shells are correlated, and other cores are frozen. On 14 small reactions of ours, the local approximation was 0.014 eV (0.6% of their mean size) from canonical CCSD(T) on average, and at most 0.04 eV (3%), and bound every complex a little too weakly.", "charges_and_bond_orders": "Charges, Wiberg's bond orders (both in intrinsic atomic orbitals) and frontier levels are ωB97M-V's in SMD. Atoms are numbered by their lines in that point's own structure, and angles are in degrees.", "free_energies": "A free energy adds to each method's energy the zero-point and thermal terms of a rigid rotor and harmonic oscillator, with Grimme's free-rotor entropy for soft modes, at 1 mol/L. Each state is the lowest arrangement that was found for it, with no symmetry number or entropy of conformers, so values are for one bond. Changes of conformer and of hydrogen bonds, the moves of protons away from an intermediate's centre or within the reactants' and products' complexes, and a metal's uptake of water are all taken to be fast.", "barriers_and_rates": "The barrier is the largest rise in free energy along the path, from the separate reactants, their complex, or any intermediate that is reached before that rise's top. B3LYP-D4, with estimated thermal terms, judges which minima off the path are so reached. But where such a minimum seemed deep enough to raise the barrier, and its way in lay within about 30 kJ/mol of that top, ωB97M-V at 25 °C settles it for all methods. Every method's barrier is along the path that is lowest by ωB97M-V, which needn't be its own lowest. Rates are Eyring's, with no tunnelling or recrossing. The continuum is that of pure water at 25 °C at every temperature, which is a rough stand-in for a hot or concentrated bath, and its own entropy is counted in the energy. Bringing molecules together costs a gas's entropy here, so a barrier from the separate reactants probably grows too fast with temperature, by roughly 15 kJ/mol in 100 K, and these rates give no reliable activation energy."}, "known_errors": "These calculations missed their check against measurements, in every method. On 31 measured rates of molecules in water, ωB97M-V's barriers are 13 kJ/mol (17%) off on average, which is over a hundredfold in rate. It orders 49 of 53 clearly different pairs of molecules' rates rightly, but its differences are about as far off as the measured ones are large. Against 19 etch rates of Si, Ge and their compounds, each taken as one site's barrier, it's 27 kJ/mol (30%) off, and orders only 16 of 21 clear pairs rightly, so it doesn't predict selectivities. Its 22 activation energies are 30 kJ/mol (51%) too low on average. No molecule tested an oxidation, fluoride's attack on Si, or any bond of Si or Ge but Si–O, and nothing tested HfO₂, ZrO₂, a low-k film or any III–V compound but AlN. For metals, ωB97M-V's barriers are 15 kJ/mol (29%) too low on average for eight exchanges on dissolved Al and Ga. Against nine etch rates of metals' oxides they are 44 (54%) too low, and order only 8 of 14 clear pairs rightly. In our own tests, three new searches in place of the one, with an earlier and less thorough way of following them up, moved 102 barriers by 4 kJ/mol (6%) on average, 13 of them by over 10, and by at most 26. Converging and vibrating the structures again in a triple-zeta basis on every atom moved 21 smaller cases' barriers by 1.2 kJ/mol (1.4%) on average, and by at most 4. The forces leave out the grid's response. Adding it, on a finer grid, moved 34 structures' free energies by 0.3 kJ/mol on average (0.4% of a typical barrier), and by at most 3.", "separate_reactants": {"about": "The zero of every level is the cluster alone at 1 mol/L, and the etchant together with its waters at 1 mol/L, each in the continuum. That leaves out the coming together of HF and H₃O⁺ from a dilute bath, whose free energy is +21 kJ/mol by ωB97M-V at 1 mol/L, from three waters round each. The cluster's form has NH₂(In) and NH₂(In)(In) in place of the named form's NH(In)(In) and NH₃(In), since none was found that is clearly lower by ωB97M-V. Its metal has taken up no more water there, so the other levels include any that it then binds.", "cluster": {"centre": "In6", "centre's_charge": 1.43, "centre's_neighbours": [{"atoms": "In6–N5", "group": "NH₂(In), which leaves", "length_ang": 2.239, "bond_order": 0.39, "charge": -1.03, "hydrogen_bonds_accepted": 0}, {"atoms": "In6–N7", "group": "NH₂", "length_ang": 2.124, "bond_order": 0.66, "charge": -1.1, "hydrogen_bonds_accepted": 0, "angle_from_the_leaving_atom": 110}, {"atoms": "In6–N8", "group": "NH₂", "length_ang": 2.139, "bond_order": 0.59, "charge": -1.07, "hydrogen_bonds_accepted": 1, "angle_from_the_leaving_atom": 99}, {"atoms": "In6–N9", "group": "NH₂", "length_ang": 2.122, "bond_order": 0.65, "charge": -1.1, "hydrogen_bonds_accepted": 0, "angle_from_the_leaving_atom": 103}], "highest_filled_eV": -8.702, "lowest_empty_eV": 0.218}, "etchant_with_its_waters": {"molecules": "HF + H₃O⁺ + 3 H₂O", "highest_filled_eV": -12.274, "imaginary_modes_counted_as_real_per_cm": ["30i"]}}, "mechanism": "binding first: the metal takes a new group, beside its waters or in place of one, and the bond breaks afterwards", "lowest_path_found": [{"point": "the reactants' complex", "molecules": "In₂H₂₅N₇O₄²⁺ + F⁻", "free_energy_at_25_C_kJ_per_mol": {"ωB97M-V": -410.6, "PBE0-D3(BJ)": -387.5, "r²SCAN-D4": -420.8, "LC-ωPBE-D3(BJ)": -419.5, "ωB97M-V in C-PCM": -410.4}, "energy_without_thermal_terms_by_ωB97M-V_kJ_per_mol": -508.0, "centre": "In6", "centre's_charge": 1.5, "centre's_neighbours": [{"atoms": "In6–N5", "group": "NH₂(In), which leaves", "length_ang": 2.229, "bond_order": 0.42, "charge": -1.0, "hydrogen_bonds_accepted": 0}, {"atoms": "In6–N7", "group": "NH₃", "length_ang": 2.364, "bond_order": 0.29, "charge": -0.81, "hydrogen_bonds_accepted": 0, "angle_from_the_leaving_atom": 89}, {"atoms": "In6–N8", "group": "NH₃", "length_ang": 2.311, "bond_order": 0.33, "charge": -0.82, "hydrogen_bonds_accepted": 0, "angle_from_the_leaving_atom": 90}, {"atoms": "In6–N9", "group": "NH₃", "length_ang": 2.348, "bond_order": 0.31, "charge": -0.8, "hydrogen_bonds_accepted": 0, "angle_from_the_leaving_atom": 170}, {"atoms": "In6–O11", "group": "OH", "length_ang": 2.153, "bond_order": 0.46, "charge": -1.01, "hydrogen_bonds_accepted": 1, "angle_from_the_leaving_atom": 88}, {"atoms": "In6–O14", "group": "OH", "length_ang": 2.176, "bond_order": 0.41, "charge": -0.96, "hydrogen_bonds_accepted": 1, "angle_from_the_leaving_atom": 103}], "imaginary_modes_counted_as_real_per_cm": ["4i"]}, {"point": "saddle 1", "what": "Between the two ends of its descents, In6–F10 forms.", "unstable_mode_per_cm": "66i", "that_mode_mostly_changes": ["In6–F10"], "free_energy_at_25_C_kJ_per_mol": {"ωB97M-V": -378.6, "PBE0-D3(BJ)": -357.5, "r²SCAN-D4": -383.7, "LC-ωPBE-D3(BJ)": -389.9, "ωB97M-V in C-PCM": -372.3}, "energy_without_thermal_terms_by_ωB97M-V_kJ_per_mol": -477.1, "centre": "In6", "centre's_charge": 1.53, "centre's_neighbours": [{"atoms": "In6–N5", "group": "NH₂(In), which leaves", "length_ang": 2.154, "bond_order": 0.51, "charge": -1.0, "hydrogen_bonds_accepted": 0}, {"atoms": "In6–N7", "group": "NH₃", "length_ang": 2.344, "bond_order": 0.31, "charge": -0.81, "hydrogen_bonds_accepted": 0, "angle_from_the_leaving_atom": 92}, {"atoms": "In6–N8", "group": "NH₃", "length_ang": 2.285, "bond_order": 0.35, "charge": -0.82, "hydrogen_bonds_accepted": 0, "angle_from_the_leaving_atom": 95}, {"atoms": "In6–N9", "group": "NH₃", "length_ang": 2.229, "bond_order": 0.39, "charge": -0.82, "hydrogen_bonds_accepted": 0, "angle_from_the_leaving_atom": 127}, {"atoms": "In6–F10", "group": "F", "length_ang": 2.99, "bond_order": 0.08, "charge": -0.78, "hydrogen_bonds_accepted": 2, "angle_from_the_leaving_atom": 70}, {"atoms": "In6–O14", "group": "OH", "length_ang": 2.099, "bond_order": 0.52, "charge": -0.98, "hydrogen_bonds_accepted": 1, "angle_from_the_leaving_atom": 112}], "other_imaginary_modes_counted_as_real_per_cm": ["58i"]}, {"point": "intermediate 1", "what": "an intermediate with the bond whole, and a new group other than water on the metal", "molecules": "In₂H₂₃N₇O₃F⁺ + H₂O", "free_energy_at_25_C_kJ_per_mol": {"ωB97M-V": -431.6, "PBE0-D3(BJ)": -403.5, "r²SCAN-D4": -437.7, "LC-ωPBE-D3(BJ)": -438.2, "ωB97M-V in C-PCM": -428.8}, "energy_without_thermal_terms_by_ωB97M-V_kJ_per_mol": -523.2, "centre": "In6", "centre's_charge": 1.53, "centre's_neighbours": [{"atoms": "In6–N5", "group": "NH₂(In), which leaves", "length_ang": 2.211, "bond_order": 0.45, "charge": -1.0, "hydrogen_bonds_accepted": 0}, {"atoms": "In6–N7", "group": "NH₃", "length_ang": 2.337, "bond_order": 0.31, "charge": -0.8, "hydrogen_bonds_accepted": 0, "angle_from_the_leaving_atom": 174}, {"atoms": "In6–N8", "group": "NH₃", "length_ang": 2.338, "bond_order": 0.3, "charge": -0.81, "hydrogen_bonds_accepted": 0, "angle_from_the_leaving_atom": 92}, {"atoms": "In6–N9", "group": "NH₃", "length_ang": 2.291, "bond_order": 0.34, "charge": -0.82, "hydrogen_bonds_accepted": 0, "angle_from_the_leaving_atom": 98}, {"atoms": "In6–F10", "group": "F", "length_ang": 2.153, "bond_order": 0.34, "charge": -0.73, "hydrogen_bonds_accepted": 1, "angle_from_the_leaving_atom": 90}, {"atoms": "In6–O14", "group": "OH", "length_ang": 2.151, "bond_order": 0.45, "charge": -0.99, "hydrogen_bonds_accepted": 1, "angle_from_the_leaving_atom": 92}], "imaginary_modes_counted_as_real_per_cm": ["60i", "45i"]}, {"point": "saddle 2", "what": "Between the two ends of its descents, In6–N5 breaks.", "unstable_mode_per_cm": "116i", "that_mode_mostly_changes": ["N5–In6"], "free_energy_at_25_C_kJ_per_mol": {"ωB97M-V": -346.0, "PBE0-D3(BJ)": -324.0, "r²SCAN-D4": -354.2, "LC-ωPBE-D3(BJ)": -351.6, "ωB97M-V in C-PCM": -345.7}, "energy_without_thermal_terms_by_ωB97M-V_kJ_per_mol": -438.2, "centre": "In6", "centre's_charge": 1.57, "centre's_neighbours": [{"atoms": "In6–N5", "group": "NH₂(In), which leaves", "length_ang": 3.305, "bond_order": 0.07, "charge": -1.05, "hydrogen_bonds_accepted": 1}, {"atoms": "In6–N7", "group": "NH₃", "length_ang": 2.235, "bond_order": 0.39, "charge": -0.82, "hydrogen_bonds_accepted": 0, "angle_from_the_leaving_atom": 87}, {"atoms": "In6–N8", "group": "NH₃", "length_ang": 2.231, "bond_order": 0.37, "charge": -0.82, "hydrogen_bonds_accepted": 0, "angle_from_the_leaving_atom": 60}, {"atoms": "In6–N9", "group": "NH₃", "length_ang": 2.252, "bond_order": 0.37, "charge": -0.83, "hydrogen_bonds_accepted": 0, "angle_from_the_leaving_atom": 81}, {"atoms": "In6–F10", "group": "F", "length_ang": 2.124, "bond_order": 0.37, "charge": -0.7, "hydrogen_bonds_accepted": 1, "angle_from_the_leaving_atom": 78}, {"atoms": "In6–O14", "group": "OH", "length_ang": 2.081, "bond_order": 0.57, "charge": -1.01, "hydrogen_bonds_accepted": 0, "angle_from_the_leaving_atom": 168}]}, {"point": "the products' complex", "molecules": "InH₁₄N₄O₂⁺ + InH₁₁N₃O₂F", "free_energy_at_25_C_kJ_per_mol": {"ωB97M-V": -425.3, "PBE0-D3(BJ)": -393.5, "r²SCAN-D4": -431.2, "LC-ωPBE-D3(BJ)": -431.1, "ωB97M-V in C-PCM": -419.5}, "energy_without_thermal_terms_by_ωB97M-V_kJ_per_mol": -509.5, "centre": "In6", "centre's_charge": 1.54, "centre's_neighbours": [{"atoms": "In6–N5", "group": "NH₃(In), which leaves", "length_ang": 6.541, "bond_order": 0, "charge": -0.81, "hydrogen_bonds_accepted": 0}, {"atoms": "In6–N7", "group": "NH₃", "length_ang": 2.337, "bond_order": 0.31, "charge": -0.81, "hydrogen_bonds_accepted": 0}, {"atoms": "In6–N8", "group": "NH₃", "length_ang": 2.338, "bond_order": 0.3, "charge": -0.81, "hydrogen_bonds_accepted": 0}, {"atoms": "In6–N9", "group": "NH₃", "length_ang": 2.334, "bond_order": 0.31, "charge": -0.81, "hydrogen_bonds_accepted": 0}, {"atoms": "In6–F10", "group": "F", "length_ang": 2.12, "bond_order": 0.38, "charge": -0.75, "hydrogen_bonds_accepted": 0}, {"atoms": "In6–O11", "group": "OH", "length_ang": 2.136, "bond_order": 0.45, "charge": -0.96, "hydrogen_bonds_accepted": 2}, {"atoms": "In6–O14", "group": "OH", "length_ang": 2.134, "bond_order": 0.47, "charge": -0.99, "hydrogen_bonds_accepted": 1}], "imaginary_modes_counted_as_real_per_cm": ["51i", "37i", "30i", "8i"]}], "barrier": {"at_25_C_kJ_per_mol": {"ωB97M-V": 85.6, "PBE0-D3(BJ)": 79.5, "r²SCAN-D4": 83.5, "LC-ωPBE-D3(BJ)": 86.6, "ωB97M-V in C-PCM": 83.1}, "range_over_the_methods_kJ_per_mol": 7.1, "that_range_as_percent_of_ωB97M-V's_barrier": 8, "by_ωB97M-V_it_runs": "from intermediate 1 to saddle 2", "its_parts_by_ωB97M-V_kJ_per_mol": {"energy_in_a_vacuum": 107.8, "the_continuum": -22.9, "zero_point_energy": -3.6, "thermal_enthalpy": -2.7, "minus_T_times_entropy": 7.0}, "the_same_rise_by_the_structures'_B3LYP-D4_kJ_per_mol": 84.4}, "rates": [{"celsius": 25, "barrier_by_ωB97M-V_kJ_per_mol": 85.6, "log10_of_the_rate_per_second_with_1_mol_per_L_of_etchant_with_its_parts_together": {"ωB97M-V": -2.2, "PBE0-D3(BJ)": -1.1, "r²SCAN-D4": -1.8, "LC-ωPBE-D3(BJ)": -2.4, "ωB97M-V in C-PCM": -1.8}}, {"celsius": 80, "barrier_by_ωB97M-V_kJ_per_mol": 86.6, "log10_of_the_rate_per_second_with_1_mol_per_L_of_etchant_with_its_parts_together": {"ωB97M-V": 0.1, "PBE0-D3(BJ)": 1.0, "r²SCAN-D4": 0.4, "LC-ωPBE-D3(BJ)": -0.1, "ωB97M-V in C-PCM": 0.4}}], "another_path": {"mechanism": "direct: no adduct of the new group was found to lie on the path", "points": ["the reactants' complex", {"point": "saddle 3", "what": "Between the two ends of its descents, In6–F10 forms and In6–N5 breaks.", "unstable_mode_per_cm": "152i", "that_mode_mostly_changes": ["N5–In6"], "free_energy_at_25_C_kJ_per_mol": {"ωB97M-V": -341.8, "PBE0-D3(BJ)": -306.2, "r²SCAN-D4": -348.8, "LC-ωPBE-D3(BJ)": -337.8, "ωB97M-V in C-PCM": -341.6}, "energy_without_thermal_terms_by_ωB97M-V_kJ_per_mol": -429.1, "centre": "In6", "centre's_charge": 1.51, "centre's_neighbours": [{"atoms": "In6–N5", "group": "NH₂(In), which leaves", "length_ang": 2.97, "bond_order": 0.14, "charge": -1.04, "hydrogen_bonds_accepted": 0}, {"atoms": "In6–N7", "group": "NH₃", "length_ang": 2.376, "bond_order": 0.28, "charge": -0.81, "hydrogen_bonds_accepted": 0, "angle_from_the_leaving_atom": 138}, {"atoms": "In6–N8", "group": "NH₃", "length_ang": 2.335, "bond_order": 0.29, "charge": -0.81, "hydrogen_bonds_accepted": 0, "angle_from_the_leaving_atom": 67}, {"atoms": "In6–N9", "group": "NH₃", "length_ang": 2.416, "bond_order": 0.27, "charge": -0.81, "hydrogen_bonds_accepted": 0, "angle_from_the_leaving_atom": 145}, {"atoms": "In6–F10", "group": "F", "length_ang": 2.232, "bond_order": 0.29, "charge": -0.7, "hydrogen_bonds_accepted": 1, "angle_from_the_leaving_atom": 65}, {"atoms": "In6–O11", "group": "OH", "length_ang": 2.109, "bond_order": 0.53, "charge": -1.02, "hydrogen_bonds_accepted": 0, "angle_from_the_leaving_atom": 88}, {"atoms": "In6–O14", "group": "OH", "length_ang": 2.144, "bond_order": 0.44, "charge": -0.93, "hydrogen_bonds_accepted": 2, "angle_from_the_leaving_atom": 85}]}, "the products' complex"], "barrier_at_25_C_kJ_per_mol": {"ωB97M-V": 89.8, "PBE0-D3(BJ)": 97.3, "r²SCAN-D4": 88.9, "LC-ωPBE-D3(BJ)": 100.4, "ωB97M-V in C-PCM": 87.2}}, "net_reaction": {"about": "That bond's reaction with the neutral reagent, between separate molecules in the continuum with no explicit water, each at 1 mol/L but for water, which is pure. The form of [NH2][In]([NH2])(<-[NH3])[NH][In]([NH2])([NH2])<-[NH3] that is used has NH₂(In) and NH₂(In)(In) in place of the named form's NH(In)(In) and NH₃(In), since none was found that is clearly lower by ωB97M-V. Against eight measured equilibria, ωB97M-V's net reactions are 28 kJ/mol (109%) too favourable for the four in which HF replaces a borate's OH, and 6 (47%) off on average for the rest. Against the NBS tables (Wagman et al., J. Phys. Chem. Ref. Data 11, Suppl. 2, 1982), ωB97M-V in SMD hydrates a lone HF 14 kJ/mol (43%) too weakly, and a water 4 kJ/mol (16%) too strongly, which by itself makes the side with HF too high.", "smiles": "F + [NH2][In]([NH2])(<-[NH3])[NH][In]([NH2])([NH2])<-[NH3] >> [NH2][In]([NH2])(<-[NH3])[F] + [NH2][In]([NH2])([NH2])<-[NH3]", "free_energy_at_25_C_kJ_per_mol": {"ωB97M-V": -76.1, "PBE0-D3(BJ)": -68.1, "r²SCAN-D4": -78.6, "LC-ωPBE-D3(BJ)": -74.6, "CCSD(T)": -69.7, "ωB97M-V in C-PCM": -74.2}, "energy_without_thermal_terms_by_ωB97M-V_kJ_per_mol": -57.0}, "starts_in_the_search": 11479, "series": ["M(NH₂)₂(NH₃)–NHM(NH₂)₂(NH₃), in which what changes is the element M", "In(NH₂)₂(NH₃)–NHIn(NH₂)₂(NH₃) with each etchant"], "structures_ang": {"the separate cluster": ["N 0.245 1.380 -2.375", "In -1.299 0.896 -1.040", "N -1.514 -1.340 -1.251", "N -3.253 1.619 -1.304", "N -0.511 0.775 1.001", "In 1.357 -0.446 1.177", "N 2.037 -0.434 3.188", "N 0.609 -2.314 0.450", "N 2.685 0.507 -0.177", "H 0.108 2.298 -2.804", "H 1.126 1.430 -1.854", "H -2.421 -1.682 -0.921", "H -1.415 -1.650 -2.221", "H -3.254 2.628 -1.477", "H -3.806 1.483 -0.453", "H -1.229 0.390 1.622", "H -0.330 1.720 1.353", "H 2.246 0.519 3.499", "H 1.309 -0.774 3.822", "H 0.276 -2.903 1.219", "H 1.354 -2.853 0.002", "H 3.616 0.613 0.233", "H -0.759 -1.803 -0.674", "H 2.822 -0.061 -1.017"], "the reactants' complex": ["N -1.591 1.965 1.090", "In 0.549 1.265 1.645", "N 2.637 0.367 2.118", "N 1.458 3.342 1.102", "N 0.763 0.550 -0.435", "In -0.794 -0.796 -1.291", "N 0.302 -0.636 -3.379", "N 0.534 -2.625 -0.808", "N -2.210 -2.185 -2.547", "F 1.716 -2.277 1.727", "O -2.009 0.942 -1.662", "O -0.241 -0.772 2.302", "O 0.324 2.015 3.620", "O -1.927 -1.396 0.467", "H -1.841 1.684 0.123", "H -2.285 1.553 1.718", "H 3.379 0.696 1.496", "H 2.536 -0.656 1.990", "H 0.873 3.861 0.442", "H 1.568 3.932 1.931", "H 2.383 3.255 0.671", "H 0.795 1.373 -1.043", "H 1.206 -0.162 -3.302", "H -0.258 -0.097 -4.045", "H -0.013 -3.489 -0.770", "H 1.268 -2.775 -1.504", "H -3.003 -2.496 -1.980", "H -1.740 -3.027 -2.890", "H 1.679 0.107 -0.546", "H -2.597 -1.706 -3.365", "H 2.945 0.541 3.077", "H -1.694 2.980 1.162", "H -0.966 -1.031 1.627", "H 0.481 -1.547 -3.810", "H 0.511 -1.427 2.122", "H -2.719 -0.843 0.531", "H -0.096 1.339 4.171", "H -2.919 0.688 -1.873", "H 0.998 -2.513 0.117"], "saddle 1": ["N 1.047 0.874 3.036", "In -0.402 1.445 1.264", "N 1.493 2.240 0.179", "N -2.216 0.703 2.552", "N -0.175 -0.679 0.573", "In 0.868 -1.128 -1.258", "N 2.117 -2.817 -0.220", "N -0.291 0.394 -2.507", "N 0.335 -2.665 -2.782", "F -1.898 -2.257 -1.376", "O -3.422 -0.224 -0.849", "O -1.651 1.809 -0.462", "O -0.751 3.345 2.187", "O 2.570 0.071 -1.523", "H 1.896 0.406 2.707", "H 0.609 0.248 3.716", "H 2.186 2.607 0.835", "H 1.961 1.519 -0.401", "H -1.963 -0.012 3.239", "H -2.659 1.469 3.064", "H -2.930 0.293 1.944", "H 0.225 -1.234 1.333", "H 1.529 -3.604 0.070", "H 2.842 -3.197 -0.835", "H -0.975 -0.032 -3.135", "H -0.809 1.027 -1.863", "H 0.376 -2.337 -3.750", "H 0.831 -3.557 -2.726", "H -1.111 -1.067 0.419", "H -0.658 -2.792 -2.500", "H 1.240 3.010 -0.444", "H 1.344 1.708 3.548", "H -2.802 0.537 -0.706", "H 2.587 -2.471 0.621", "H -1.995 2.714 -0.460", "H 3.354 -0.331 -1.122", "H -0.198 4.024 1.775", "H -2.834 -1.003 -1.062", "H 0.332 0.967 -3.081"], "intermediate 1": ["N 0.831 3.501 -0.338", "In 0.348 1.458 -1.413", "N 2.434 0.719 -0.697", "N -1.743 2.387 -1.992", "N -0.573 0.725 0.478", "In -0.102 -1.244 1.366", "N 0.488 -3.195 2.509", "N -0.644 -0.479 3.508", "N 0.715 -2.264 -0.515", "F 1.906 -0.579 1.767", "O -2.585 -1.257 -1.586", "O -0.152 -0.382 -2.434", "O 1.234 2.379 -3.135", "O -2.094 -1.968 1.001", "H -0.012 3.996 -0.034", "H 1.339 4.133 -0.962", "H 3.111 1.483 -0.635", "H 2.370 0.270 0.233", "H -1.709 2.857 -2.900", "H -2.452 1.652 -2.061", "H -2.089 3.071 -1.314", "H -0.387 1.428 1.199", "H -0.210 -3.469 3.206", "H 0.606 -3.994 1.880", "H -1.398 -1.028 3.929", "H 0.155 -0.525 4.146", "H 0.480 -1.678 -1.340", "H 1.730 -2.390 -0.491", "H -1.589 0.746 0.352", "H 0.301 -3.188 -0.658", "H 2.825 0.033 -1.347", "H 1.413 3.374 0.494", "H -2.408 -1.535 -0.648", "H 1.374 -3.073 3.005", "H 0.019 -0.320 -3.384", "H -2.138 -2.930 1.098", "H 1.273 1.731 -3.853", "H -1.708 -0.940 -1.929", "H -0.958 0.495 3.496"], "saddle 2": ["N -0.143 -1.320 -3.223", "In -0.246 0.307 -1.465", "N 1.350 1.541 -2.724", "N -1.772 1.263 -2.996", "N 1.274 -0.679 -0.296", "In 0.401 -0.275 2.866", "N -1.716 -0.200 2.152", "N 2.541 -0.599 2.327", "N 0.613 1.885 2.268", "F 0.219 -2.378 2.627", "O -1.100 -3.223 0.421", "O -0.575 2.055 -0.229", "O -1.863 -0.835 -0.575", "O 0.284 -0.059 4.932", "H -1.071 -1.693 -3.441", "H 0.249 -0.967 -4.099", "H 2.253 1.566 -2.244", "H 1.062 2.514 -2.859", "H -2.650 0.737 -3.028", "H -2.012 2.221 -2.728", "H -1.414 1.301 -3.954", "H 2.149 -0.626 -0.826", "H -2.138 0.716 2.321", "H -1.812 -0.411 1.129", "H 2.413 -0.632 1.294", "H 3.184 0.155 2.577", "H -0.465 2.868 -0.740", "H 1.585 2.206 2.259", "H 1.049 -1.678 -0.277", "H 0.105 2.495 2.914", "H 1.520 1.150 -3.654", "H 0.435 -2.115 -2.938", "H -1.416 -2.372 0.014", "H -2.276 -0.887 2.661", "H 0.209 2.025 1.305", "H 0.181 -0.928 5.348", "H -2.723 -0.707 -1.000", "H -0.615 -2.936 1.228", "H 2.933 -1.485 2.653"], "the products' complex": ["N 2.027 0.452 1.054", "In 2.464 1.014 -1.135", "N 0.359 1.965 -1.218", "N 1.471 -0.991 -1.719", "N 3.202 3.093 -0.318", "In -1.749 -1.036 0.791", "N -2.361 -1.851 2.893", "N -3.821 0.045 0.751", "N -2.900 -2.897 -0.020", "F -0.057 -2.307 0.923", "O -1.298 -0.386 -1.193", "O 2.702 1.644 -3.169", "O 4.411 0.157 -0.879", "O -0.774 0.656 1.653", "H 2.305 -0.515 1.236", "H 1.017 0.531 1.300", "H 0.155 2.557 -0.409", "H 0.245 2.543 -2.052", "H 1.680 -1.248 -2.686", "H 0.441 -0.910 -1.619", "H 1.774 -1.767 -1.127", "H 2.527 3.557 0.296", "H -2.177 -1.173 3.637", "H -1.823 -2.692 3.119", "H -4.134 0.212 -0.208", "H -3.760 0.959 1.207", "H -2.338 -3.743 0.100", "H -3.796 -3.064 0.447", "H 4.070 2.994 0.214", "H -3.097 -2.812 -1.021", "H -0.357 1.214 -1.245", "H 2.552 1.035 1.710", "H -2.021 -0.591 -1.803", "H -3.351 -2.103 2.958", "H 3.560 1.340 -3.499", "H -0.872 0.648 2.615", "H 4.893 0.209 -1.718", "H 3.396 3.737 -1.089", "H -4.566 -0.475 1.223"], "saddle 3": ["N 2.002 -1.511 0.470", "In 1.007 -1.250 -1.630", "N 3.116 -0.885 -2.578", "N -0.130 -1.206 -3.709", "N 0.575 0.793 -1.184", "In -1.095 1.174 1.242", "N -3.328 0.768 1.947", "N 1.152 1.703 1.587", "N -1.103 1.865 3.557", "F -2.203 0.546 -0.590", "O -1.408 3.170 0.637", "O -1.099 -1.777 -0.689", "O 1.309 -3.332 -1.919", "O -0.580 -0.854 1.709", "H 2.735 -0.823 0.653", "H 2.400 -2.436 0.639", "H 3.058 -0.653 -3.573", "H 3.714 -1.712 -2.501", "H -0.913 -0.548 -3.686", "H 0.481 -0.913 -4.476", "H -0.511 -2.120 -3.967", "H -0.270 1.080 -1.682", "H -3.836 1.625 2.174", "H -3.415 0.144 2.753", "H 1.621 1.147 2.304", "H 1.561 1.483 0.676", "H -0.918 -1.648 0.292", "H -1.929 2.419 3.793", "H 1.320 1.406 -1.528", "H -1.107 1.052 4.180", "H 3.610 -0.113 -2.122", "H 1.243 -1.353 1.150", "H -2.027 3.167 -0.108", "H -3.809 0.327 1.160", "H -0.289 2.427 3.818", "H -1.111 -1.163 2.457", "H 0.482 -3.745 -2.205", "H -1.633 -0.948 -0.845", "H 1.325 2.690 1.792"]}, "run_times": ["search by a learned potential (OrbMol-v2) plus a model of solvation (39 atoms): 894 s on 32 vCPUs (AMD EPYC).", "convergence of saddles, with the descents to their ends, by B3LYP-D4 in C-PCM water, in PySCF, 4 runs (39 atoms): 1,223 to 2,023 s each on 16 vCPUs (AMD EPYC, Intel Xeon).", "relaxation of the lowest candidates by B3LYP-D4 in C-PCM water, in PySCF, 4 runs (39 atoms): 498 to 1,300 s each on 16 vCPUs (AMD EPYC, Intel Xeon).", "search by a learned potential (OrbMol-v2) plus a model of solvation, 9 runs (12 to 39 atoms): 62 to 1,365 s each on 16 vCPUs (AMD EPYC, Intel Xeon).", "vibrations by B3LYP-D4 in C-PCM water, in PySCF, 12 runs (39 atoms): 879 to 1,390 s each on 32 vCPUs (AMD EPYC, Intel Xeon).", "def2-TZVPD single points in PySCF, in four functionals in SMD water, and in ωB97M-V also in C-PCM and a vacuum, 8 runs (39 atoms): 1,334 to 2,700 s each on 8 vCPUs (AMD EPYC, Intel Xeon).", "relaxation of the lowest candidates by B3LYP-D4 in C-PCM water, in PySCF, 2 runs (24 atoms): 383 to 536 s each on 8 vCPUs (AMD EPYC, Intel Xeon).", "vibrations by B3LYP-D4 in C-PCM water, in PySCF, 2 runs (24 atoms): 663 to 1,068 s each on 16 vCPUs (AMD EPYC).", "def2-TZVPD single points in PySCF, in four functionals in SMD water, and in ωB97M-V also in C-PCM and a vacuum, 6 runs (2 to 24 atoms): 11 to 888 s each on 4 vCPUs (AMD EPYC, Intel Xeon).", "relaxation of the lowest candidates by B3LYP-D4 in C-PCM water, in PySCF, 8 runs (2 to 15 atoms): 12 to 189 s each on 4 vCPUs (AMD EPYC, Intel Xeon).", "vibrations by B3LYP-D4 in C-PCM water, in PySCF, 4 runs (2 to 15 atoms): 7 to 354 s each on 4 vCPUs (AMD EPYC).", "search by a learned potential (OrbMol-v2) plus a model of solvation (2 atoms): 11 s on 4 vCPUs (AMD EPYC)."]}